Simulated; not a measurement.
{"formula": "MgZr4Co5", "space_group": "P4/mmm", "property": "magnetocrystalline anisotropy and orbital moments", "method": {"name": "r²SCAN with spin–orbit coupling, in the projected form, by second variation, summed by tetrahedra", "program": "dft", "known_error": "On 20 ferromagnetic metals in our tests, given their measured structures and orders, it had the measured easy direction for 16 and the anisotropy constant within a factor of two for 10, but another order can reverse its sign. r²SCAN has no unique form for spins that can tilt. On 60 random magnets with small cells, in the DFT code but with smearing, older PAW data and coarser k-meshes, the spin–orbit part in its multicollinear form, which we trust less, differed from the projected form's by a median of 21%, and had the other sign for 6. In the projected form, second variation came within 10% of self-consistent runs for 56 of the 58 of those that had both."}, "notes": ["The anisotropy is for 0 K, and includes the dipolar energy. We haven't tested the orbital moments against measurements.", "The remaining notes are on the crystal's structure and ground state.", "r²SCAN puts the magnetic metals Cr, Fe and Co too low in energy beside many of their compounds, so one that has been made can seem unstable, most of all where that element is among its competing phases.", "r²SCAN can give a metal moments that are too large, or that the real one lacks, and can choose the wrong order."], "caution": "Some of these results are doubtful; see the notes after them.", "structure": {"cell": {"a": 3.199, "c": 15.77}, "sites": [["Mg", "1a", 0, 0, 0], ["Zr", "2g", 0, 0, 0.1928], ["Zr", "2g", 0, 0, 0.3979], ["Co", "1d", 0.5, 0.5, 0.5], ["Co", "2h", 0.5, 0.5, 0.1018], ["Co", "2h", 0.5, 0.5, 0.2962]], "relaxed_in": "r²SCAN", "starting_structure": "a calculated one from the Alexandria database"}, "values": {"anisotropy_constant_MJ_per_m3": 0.0086, "anisotropy_energy_meV_per_magnetic_atom": 0.0017, "easy_axis": "c", "direction_is_clear_of_the_k_point_error": false, "spin_magnetisation_T": 0.21, "orbital_moments_μB": {"spins along c": {"Zr1": -0.008, "Zr2": -0.012, "Co1": 0.053, "Co2": 0.05, "Co3": 0.051}, "spins along a": {"Zr1": -0.007, "Zr2": -0.012, "Co1": 0.054, "Co2": 0.054, "Co3": 0.052}}}, "ground_state": {"method": "r²SCAN", "program": "dft", "energy_above_hull_meV_per_atom": 36, "magnetic_order": "ferrimagnetic", "kind_of_order_is_decided_in_this_method": false}, "notes_on_the_results": {"notes": ["In the calculated order, spins are opposed in half of the Co2–Co3 pairs at 3.06 Å and in none of the Co1–Co1 pairs at 3.20 Å. An element's sites are numbered as they come in the structure. The real crystal's pattern can be another.", "Spin–orbit coupling is added to the collinear state by second variation. In r²SCAN the spin moments within atomic spheres are Zr1 0.08 and −0.25; Zr2 −0.24; Co1 1.52; Co2 ±1.34; Co3 1.51 and 1.47 μB.", "The easy axis comes out as c. Spins at right angles to it, along a, cost 0.0017 meV per magnetic atom more, so K = 0.0086 MJ/m³, to within about 0.0188 from the k-points and how they are summed. K is too near its error, so which direction is easier isn't settled.", "In meV per magnetic atom, the energy along a less that along c is made of +0.0080 from spin–orbit coupling in second variation with smearing, +0.0008 from removing the smearing and −0.0070 from the dipolar fields between the atoms (without a sample's shape). Half the change in each element's spin–orbit energy is Mg −0.0003, Zr +0.0228, Co −0.0143. That splits what two elements cause together equally between them, and would add up to the first part if second order were exact.", "Orbital moments are means over a site's atoms, projected on orthogonalised (Löwdin) atomic orbitals, in second variation, and positive where parallel to the atom's spin.", "The anisotropy field 2|K|/M would be 0.103 T and the hardness 0.49, but no field, magnetic hardness or energy product is given as a value, since K's sign isn't settled.", "The dipolar part is summed over the spin density of the run without spin–orbit coupling. It leaves out each atom's field on itself, taking an atom to be all the points that lie nearest to it. With touching spheres as the atoms, it would be −0.0060 meV per magnetic atom, in place of −0.0070.", "In its projected form, r²SCAN sees the spin density only along the direction that is being tested, so a tilt of the spins away from that direction has no exchange field.", "The finest k-mesh has 7,776 points. The directions' energies are summed on it by tetrahedra, which have no smearing but converge more slowly with the k-mesh. The density, the spin and orbital moments and the elements' shares have a Gaussian smearing of 0.1 eV. The PAW data and the cutoff, of 561 eV, are the defaults of the DFT code.", "The remaining notes are on the crystal's structure and ground state.", "The magnetic order is undecided, since the lowest states are too close to rank with confidence.", "In its magnetic order, a distortion shifts atoms by up to 0.01 Å, which is averaged out in the structure that is given."]}, "run_times": {"this_property": ["r²SCAN single point (10 atoms, 288 k-points, spin-polarised): 90 s on 4 vCPUs (Intel Xeon).", "NumPy and SciPy, dipolar sum over the spin density: 12 s on 4 vCPUs (Intel Xeon).", "r²SCAN single point with force-theorem magnetic anisotropy, continued from the converged state, 2 runs (10 atoms, 288 k-points, spin-polarised): 13 min (2,304-point k-mesh for the non-self-consistent bands) and 29 min (7,776-point k-mesh for the non-self-consistent bands) on 4 vCPUs (Intel Xeon).", "Together these used 3.0 vCPU-hours."]}}